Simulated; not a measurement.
{"title": "P₂(g) → P₂*, on InSb(110)", "sort": "adsorption of a growth species", "process": "epitaxy on InSb from the vapour, or its doping, pretreatment or contamination", "equation": "P₂(g) → P₂*", "surface": "InSb(110): unreconstructed, and the face of cleavage rather than the usual one of growth. It is clean. In the equation, * marks a group on the surface.", "molecules": ["diphosphorus"], "series": [{"series": "adsorption of a growth species, as the crystal changes (reaction: P₂(g) → P₂*; face: (110); cover: none)", "what_changes": "the crystal", "here": "InSb"}, {"series": "adsorption of a growth species, as the reaction changes (crystal: InSb; face: (110); cover: none)", "what_changes": "the reaction", "here": "P₂(g) → P₂*"}], "method": {"slab": "The slab has 5 atomic layers, and was built at the bulk's r²SCAN+rVV10 lattice constants. Its lowest layer is held, as is the underside's ending of H. The top's reconstruction and cover were chosen, and weren't tested against others. For this record DFT relaxed all but the 24 held atoms of the slab's 72 (In₃₀Sb₃₀H₁₂), in a periodic cell of 13.83 by 13.04 Å at 90° (1.80 nm²) that is 25 Å high.", "dft": "Plane-wave PAW DFT in our DFT code, with a cutoff of 510 eV (around which the plane waves fade out), a 2×2 mesh of k-points shifted from Γ by 0.5 and 0.5 of a step, Gaussian smearing of 0.02 eV and a dipole correction. Each gas is one molecule in a box, at the same cutoff. Structures were converged on r²SCAN+rVV10's own forces, to 0.03 eV/Å unless a doubt says otherwise, by our optimiser, in which a learned potential only chooses the next point. Each energy is then a single point with a search for lower electronic states, magnetic ones included. The values in HSE06-D3(BJ), rev-vdW-DF2, RPBE and ωB97M-V are such single points on r²SCAN+rVV10's structures, and not those methods' own minima or saddles. RPBE has no dispersion term, so can put a state that dispersion binds, as it does a large adsorbed molecule, far too high. The values on a finer k-mesh are single points on the same structures. VASP 6.6.1 repeated r²SCAN+rVV10's single points, with its own PAW datasets and a cutoff of 600 eV.", "search": "Where a state's sites or forms were searched, that was done with the potential PET-MAD (PET-MAD-S 1.6, learned from r²SCAN without spin), with D3(BJ) added. DFT relaxed the lowest few, and its lowest is given, passing over any that were seen to have split or swapped atoms. A lower form may exist."}, "known_errors": ["This sort of step hasn't been checked against measurements. Where 17 of our saddles' energies from the gas were set against experiments, mostly for small molecules on silicon and metals, r²SCAN+rVV10 was off by 0.38 eV on average (70% of their mean size), and too low in 16. On the same structures the error was 0.30 eV (55%) in rev-vdW-DF2, 0.28 eV (51%) in RPBE.", "On our structures, mostly of non-metals, VASP's single points repeated 133 of r²SCAN+rVV10's barriers to 0.008 eV on average (1% of their mean size), and 159 reaction energies to 0.012 eV (1%). A finer k-mesh moved such values by under 0.01 eV on average (under 1%), and by 0.17 eV at most.", "Energies are electronic ones, extrapolated to no smearing, with no zero-point, thermal or entropy terms and no spin–orbit coupling. They hold for this slab and coverage, and the slab's size wasn't varied for this case."], "values": [{"quantity": "adsorption energy", "definition": "The energy with the molecule in the lowest place that was found, less that of the surface and the molecule apart, so it's negative where it binds. No path from the gas was calculated.", "eV": {"r²SCAN+rVV10": -1.06, "HSE06-D3(BJ)": -1.34, "rev-vdW-DF2": -0.97, "RPBE": -0.29, "ωB97M-V": -0.56, "r²SCAN+rVV10 on a finer k-mesh": -1.06, "r²SCAN+rVV10 in VASP": -1.07}, "agreement": "The slab's 4 methods with dispersion agree on the sign, and span 0.78 eV, or 74% of r²SCAN+rVV10's value. RPBE, without dispersion, has the same sign as r²SCAN+rVV10."}], "states": {"about": "All of these are r²SCAN+rVV10's, unless a key names another method. An atom's number is its place in the cell, and a bonded neighbour is any atom within about 1.3 times the sum of the covalent radii, which at a saddle can be a mere contact. Bader's charges are left out where their basins were doubtful, and on a slab with covalent bonds between like atoms, where their signs can mislead. Löwdin's are on another scale, and are too positive by the electrons that their orbitals miss, as their mean shows. A slab's gap and edges are those of the whole thin slab at its k-points, surface states and underside included, so they aren't the material's own. Those points omit Γ, so they can overstate even the slab's gap, and serve only to compare states. Where a molecule has no bound empty level, its LUMO is a state of its box. The dipole is the whole cell's, and is positive where its positive end is on top.", "each": [{"state": "the surface", "formula": "In₃₀Sb₃₀H₁₂", "forms_relaxed_by_dft": 1, "loewdin_charges_e": {"mean of all atoms": 0.02}, "gap_eV": {"r²SCAN+rVV10": 1.44, "HSE06-D3(BJ)": 1.75}, "band_edges_from_the_vacuum_eV": {"r²SCAN+rVV10": {"highest_filled": -5.04, "lowest_empty": -3.59}, "HSE06-D3(BJ)": {"highest_filled": -5.16, "lowest_empty": -3.41}}, "dipole_e_Å": 0.25}, {"state": "P₂ in the gas", "formula": "P₂", "bonded_neighbours_Å": {"P1": "P2 1.89", "P2": "P1 1.89"}, "loewdin_charges_e": {"P1": 0.09, "P2": 0.09, "mean of all atoms": 0.09}, "homo_lumo_gap_eV": {"r²SCAN+rVV10": 4.07, "HSE06-D3(BJ)": 4.73}}, {"state": "P₂ on the surface", "formula": "In₃₀Sb₃₀P₂H₁₂", "forms_relaxed_by_dft": 7, "bonded_neighbours_Å": {"P73": "P74 2.04, Sb5 2.58", "P74": "P73 2.04, In2 2.59, Sb14 3.00"}, "bader_charges_e": {"P73": -0.26, "P74": -0.34}, "loewdin_charges_e": {"P73": -0.08, "P74": -0.09, "mean of all atoms": 0.03}, "gap_eV": {"r²SCAN+rVV10": 1.22, "HSE06-D3(BJ)": 1.54}, "band_edges_from_the_vacuum_eV": {"r²SCAN+rVV10": {"highest_filled": -5.04, "lowest_empty": -3.83}, "HSE06-D3(BJ)": {"highest_filled": -5.18, "lowest_empty": -3.64}}, "dipole_e_Å": 0.13, "positions_Å": "In2 4.69 -0.46 16.58; Sb5 6.97 4.67 16.61; Sb14 4.62 1.51 14.36; P73 6.87 2.34 17.71; P74 4.89 2.02 17.31"}]}, "run_times": ["relaxations with the learned potential PET-MAD and D3(BJ) (74 atoms): 123 s on 8 vCPUs (AMD EPYC).", "r²SCAN+rVV10 relaxation in our DFT code, with the learned potential PET-MAD choosing the steps, 8 runs (72 to 74 atoms): 63 to 220 s each on 16 vCPUs (AMD EPYC, Intel Xeon).", "r²SCAN+rVV10 single point in our DFT code, with a search for lower electronic states, 8 runs (72 to 74 atoms): 171 to 460 s each on 16 vCPUs (AMD EPYC, AMD EPYC 9755, Intel Xeon).", "rev-vdW-DF2 single point in our DFT code, with a search for lower electronic states, 2 runs (72 to 74 atoms): 106 to 144 s each on 16 vCPUs (Intel Xeon).", "RPBE single point in our DFT code, with a search for lower electronic states, 2 runs (72 to 74 atoms): 76 to 102 s each on 16 vCPUs (AMD EPYC, Intel Xeon).", "HSE06-D3(BJ) single point in our DFT code, with a search for lower electronic states, 2 runs (72 to 74 atoms): 26 to 28 s each on one H100.", "a run of our DFT code that needed more memory (72 atoms): 2,420 s on 16 vCPUs (Intel Xeon).", "ωB97M-V single point in our DFT code, with a search for lower electronic states, 2 runs (72 to 74 atoms): 80 to 85 s each on one H100.", "r²SCAN+rVV10 single point in our DFT code, with a search for lower electronic states, 2 runs (72 to 74 atoms): 221 to 228 s each on 32 vCPUs (AMD EPYC).", "r²SCAN+rVV10 relaxation of a molecule in our DFT code, with the learned potential PET-MAD choosing the steps (2 atoms): 28 s on 8 vCPUs (AMD EPYC).", "r²SCAN+rVV10 single point of a molecule in our DFT code, with a search for lower electronic states, 2 runs (2 atoms): 30 to 59 s each on 8 vCPUs (AMD EPYC, Intel Xeon).", "rev-vdW-DF2 single point of a molecule in our DFT code, with a search for lower electronic states (2 atoms): 19 s on 8 vCPUs (AMD EPYC).", "RPBE single point of a molecule in our DFT code, with a search for lower electronic states (2 atoms): 9 s on 8 vCPUs (AMD EPYC).", "HSE06-D3(BJ) single point of a molecule in our DFT code, with a search for lower electronic states (2 atoms): 15 s on 8 vCPUs (AMD EPYC).", "ωB97M-V single point of a molecule in our DFT code, with a search for lower electronic states (2 atoms): 36 s on 8 vCPUs (AMD EPYC)."]}